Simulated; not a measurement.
{"formula": "Zn2SnGeP4", "space_group": "I-4", "property": "surface energy and band edges", "of": {"face": "(0 0 1)", "terminations": ["half a plane of ZnSn, with 2 P at 1.44 Å beneath it as cut", "half a plane of ZnSn, with 2 P at 1.44 Å beneath it as cut"]}, "method": {"name": "r²SCAN on a slab, with HSE06 for the band edges that are marked so", "program": "dft", "known_error": "In our tests on ten faces, ionisation energies were on average 0.4 eV off in HSE06 and 0.8 in r²SCAN, and up to 1.1 and 1.7 too low (MgO), and seven faces' affinities 0.3 and 0.4 eV off on average, and up to 0.9 and 1.2; the surface energy is untested."}, "notes": ["The band edges are the crystal's own, and leave out the face's states in the gap, which either side may hold.", "The cut leaves half of one plane on each side, and a face that ends in a whole plane can have very different values.", "The cut breaks 6.5 Sn–P (2.51 Å) and 6.5 Zn–P (2.36 Å) bonds per nm², for the two new faces together.", "The slab's two sides end in the same planes, but their atoms may lie differently, so its energy and stress are their means, and any pair of numbers has one for each.", "The slab is bare and stoichiometric. A learned potential (PET-OMat) chose its cut and starting positions, from which r²SCAN relaxed it, with its middle held. A reconstruction may have been missed.", "The values leave out spin–orbit coupling.", "The remaining notes are on the crystal's structure and ground state.", "The gap in r²SCAN is typically 20 to 30% too narrow, by our tests."], "caution": "Some of these results are doubtful; see the notes after them.", "structure": {"cell": {"a": 5.548, "c": 11.036}, "sites": [["Zn", "2a", 0, 0, 0], ["Zn", "2c", 0, 0.5, 0.25], ["Sn", "2b", 0, 0, 0.5], ["Ge", "2d", 0, 0.5, 0.75], ["P", "8g", 0.2349, 0.2417, 0.8694]], "relaxed_in": "r²SCAN", "starting_structure": "a calculated one from the Open Quantum Materials Database", "slab": {"atoms": 64, "thickness_A": 22.1, "surface_cell": {"a": 5.55, "b": 11.1, "gamma": 90.0}}}, "values": {"mean_surface_energy_J_per_m2": 1.02, "ionisation_energy_eV": [4.71, 4.8], "electron_affinity_eV": [3.31, 3.4], "ionisation_energy_hse06_eV": [4.91, 5.01], "electron_affinity_hse06_eV": [3.02, 3.12], "empty_surface_states_below_conduction_bottom_eV": 0.47, "mean_tensile_surface_stress_averaged_over_directions_N_per_m": 1.9, "outer_atoms_move_out_from_slab_middle_A": [{"Zn": -1.01, "Sn": -0.12}, {"Zn": -0.94, "Sn": 0.17}]}, "ground_state": {"method": "r²SCAN", "program": "dft", "energy_above_hull_meV_per_atom": 7, "magnetic_order": "none"}, "notes_on_the_results": {"notes": ["Relaxing forms new P–P bonds of 2.21 Å.", "It moves P atoms by up to 1.4 Å, so the values are of a face that has rearranged, and may no longer end as it was cut.", "Another cut of this face gives 0.92 J/m², as the mean of its two sides.", "Another cut of this face, which the learned potential puts about as low or lower, wasn't calculated to the end or failed a check."]}, "run_times": {"this_property": ["The learned potential PET-OMat, first guess at the structure, which DFT may not use (8 atoms): 9 s on 4 vCPUs (AMD EPYC).", "The learned potential PET-OMat, screening and relaxations of candidate slabs, 3 runs (at most 128 atoms): from 64 s (1 face) to 6.0 min (14 faces) on 16 vCPUs (AMD EPYC), summing to 8.6 min.", "r²SCAN single point, 34 runs: from 11 s (48 atoms, 4 k-points, cell with vacuum) to 5.9 min (80 atoms, 50 k-points, cell with vacuum) on 16 vCPUs (AMD EPYC), summing to 38 min.", "r²SCAN single point, 8 runs: from 7 s (8 atoms, 63 k-points) to 31 s (24 atoms, 9 k-points, cell with vacuum) on 4 vCPUs (AMD EPYC), summing to 2.4 min.", "r²SCAN relaxation in a fixed cell, 14 runs (cell with vacuum): from 15 s (24 atoms, 9 k-points, 7 steps) to 4.2 min (80 atoms, 21 k-points, 6 steps) on 16 vCPUs, summing to 17 min.", "r²SCAN single point with band energies, 4 runs (cell with vacuum): from 61 s (40 atoms, 9 k-points, bands at 20 k-points) to 3.5 min (64 atoms, 18 k-points, bands at 22 k-points) on 16 vCPUs, summing to 8.3 min.", "r²SCAN single point with band energies, 2 runs (8 atoms, bands at 1 k-point): 7 s (5×5×5 k-mesh) and 7 s (4×4×4 k-mesh) on 4 vCPUs (AMD EPYC).", "HSE06 single point with band energies (8 atoms, 5×5×5 k-mesh, bands at 3 k-points): 37 s on 16 vCPUs (AMD EPYC).", "HSE06 single point, 6 runs (cell with vacuum): from 2.7 min (24 atoms, 4 k-points) to 62 min (48 atoms, 8 k-points) on 16 vCPUs (AMD EPYC), summing to 2.2 h.", "Together these used 55 vCPU-hours.", "These runs were for 7 cuts of its faces together."]}}